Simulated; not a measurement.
{"formula": "Mn3Al10", "space_group": "P6_3/mmc", "property": "dilute substitutional solute", "of": {"solute": "As"}, "method": {"name": "r²SCAN supercell, relaxed in a fixed cell and corrected for its strain", "program": "dft", "known_error": "In pure non-magnetic metals, plain r²SCAN missed 22 measured heats of solution by 0.13 eV on average and up to 0.5, 32 changes of volume by 0.6 Å³ and up to 3.8, with transition metals' the worst, and 18 bindings with a vacancy by 0.07 eV and up to 0.2, and all three heats at saturation were 0.3 to 0.7 eV too high; no compound was checked; no magnet was checked in this functional."}, "notes": ["One atom of As took the place of one of Al or Mn in an antiferromagnetic supercell of 78 atoms that repeats every 10.9 Å, and the atoms were relaxed in the fixed cell. Each of four unlike sites was calculated.", "An element's sites are numbered in the order in which the structure lists them.", "The remaining notes are on the crystal's structure and ground state.", "r²SCAN can give a metal moments that are too large, or that the real one lacks, and can choose the wrong order."], "values": {"replaces": "Al", "site": ["Al", "6h", 0.4574, 0.9148, 0.25], "heat_of_solution_from_its_element_eV": 0.32, "chemical_potential_of_the_replaced_atom_for_that_heat_from_its_element_eV": -0.1, "heat_of_solution_at_saturation_eV": 1.47, "change_of_volume_Å3_per_solute_atom": 0.8}, "structure": {"cell": {"a": 7.517, "c": 7.864}, "sites": [["Mn", "6h", 0.1173, 0.2346, 0.25], ["Al", "2a", 0, 0, 0], ["Al", "6h", 0.4574, 0.9148, 0.25], ["Al", "12k", 0.2041, 0.4082, 0.5632]], "relaxed_in": "r²SCAN", "starting_structure": "a calculated one from the Materials Project"}, "ground_state": {"method": "r²SCAN", "program": "dft", "energy_above_hull_meV_per_atom": 0, "magnetic_order": "antiferromagnetic"}, "notes_on_the_results": {"notes": ["Its heat of solution on Al2 is 0.32 eV, counted from black As (space group Cmce, not its usual form). That is for the growth of the host that favours the solute most, with a chemical potential, counted from the element at 0 K, of −0.10 eV for Al, in equilibrium with solid Mn₃Al₅ from Alexandria. The heat would be 0.69 eV on Al3, 0.71 eV on Al1 and 1.57 eV on Mn, in the growth that favours each. So those differences needn't be site preferences. The As prefers the site of Al2 to that of Mn by 1.59 eV where the host is grown poorest in Al, and the site of Al2 to that of Mn by 1.15 eV where it is poorest in Mn. At saturation the heat on Al2 is 1.47 eV, with chemical potentials, counted from the elements at 0 K, of −1.15 eV for As and −0.10 eV for Al, in equilibrium with solid AlAs from the Materials Project and solid Mn₃Al₅ from Alexandria. That heat depends on how stable solid Mn₃Al₅ really is, for which only a predicted structure was used. The higher the heat at saturation, the less dissolves.", "With the As on Al2, relaxing moves the nearest atoms: 2 Mn by 0.10 Å inwards; 6 Al by 0.06 Å outwards on average. The As ends 0.25 Å off the site, and as nearest neighbours has 2 Mn at 2.37 Å and 6 Al at 2.72 to 3.04 Å. By the cell's stress and the host's bulk modulus, each atom of As would swell the crystal by 0.8 Å³, or 5% of a mean atom's volume. The As itself has next to no moment. The cell has a net moment of 0.38 μB.", "On Al3 the As would change the volume by +3.1 Å³, and has 3 Mn at 2.65 Å and 10 Al at 2.65 to 3.10 Å. On Al1 it would change the volume by −1.4 Å³, and has 6 Mn at 2.46 Å and 6 Al at 2.76 Å. On Mn it would change the volume by +7.6 Å³, and has 10 Al at 2.49 to 2.90 Å and 2 Mn at 2.51 Å.", "No site between the atoms was calculated. Each cell was relaxed again after the As had been pushed 0.3 Å off its place, so that no symmetry could hold it. That gained no more than 0.02 eV. A lower form may still have been missed. Zero-point motion and the entropy of vibrations are left out."]}, "run_times": {"this_property": ["Choice of a supercell: 2 s on 16 vCPUs (AMD EPYC).", "r²SCAN single point (26 atoms, 525 k-points, spin-polarised): 10 s on one H100 GPU.", "r²SCAN single point, 6 runs (spin-polarised): from 2.6 min (26 atoms, 525 k-points) to 9.7 min (78 atoms, 175 k-points) on 16 vCPUs (AMD EPYC), summing to 31 min.", "r²SCAN relaxation in a fixed cell, 12 runs (78 atoms, 3×3×3 k-mesh, spin-polarised): from 57 s (4 steps) to 3.1 min (6 steps) on 16 vCPUs (AMD EPYC), summing to 26 min.", "Together these used 15 vCPU-hours and 10 s of an H100.", "Its runs, timed or not, include those on the perfect crystal, but not any shared ones behind its elements' energies and its competing phases."]}}